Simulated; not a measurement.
{"formula": "RbCoF3", "space_group": "Pm-3m", "property": "the optical frequencies, with the atoms that move in each", "method": {"name": "lattice dynamics at Γ, starting from the crystal as relaxed in PBE+U (U = 3.32 eV on Co)", "program": "our DFT code", "run_in": "PBE+U", "as_run": ["Our DFT code calculated the vibrations at Γ by perturbation theory in PBE+U, for the relaxed crystal, in its magnetic order and averaged over that order's domains."], "in_general": "The harmonic frequencies at the zone centre of the primitive cell are calculated in the ground state's own method and magnetic order, for a metal or an insulator. They leave out the longitudinal shift, anharmonicity and the rest of the zone, so they can't show that a crystal is stable. Against 15 or more crystals' measurements, r²SCAN's and HSE06's highest frequency was typically 2 or 3% off, more if soft. Our DFT code gives the force constants, or VASP the forces on displaced atoms, from which our own scripts take them. The scripts impose the crystal's symmetry and the acoustic sum rule, and find the modes."}, "structure": {"cell": {"a": 4.196}, "sites": [["Rb", "1a", 0, 0, 0], ["Co", "1b", 0.5, 0.5, 0.5], ["F", "3c", 0, 0.5, 0.5]], "relaxed_in": "PBE+U (U = 3.32 eV on Co)", "starting_structure": "a calculated one from the Materials Cloud three-dimensional crystals database, as copied in the data set Massive Atomic Diversity"}, "values": {"lowest_optical_vibration_at_Γ_in_cm⁻¹": 112, "highest_vibration_at_Γ_without_the_longitudinal_shift_in_cm⁻¹": 336}, "notes_on_the_results": {"notes": ["Our DFT code calculated the vibrations at Γ by perturbation theory in PBE+U, for the relaxed crystal, in its magnetic order and averaged over that order's domains.", "Optical vibrations at Γ in cm⁻¹, each with the element that has the largest share of its kinetic energy: 112 (×3, 57% Rb), 177 (×3, 100% F), 209 (×3, 64% F), 336 (×3, 90% F). In a polar crystal these are the transverse frequencies.", "Each element's frequency in cm⁻¹, if one of its atoms moved in every primitive cell, all in step, with the other atoms held, as a root mean square over sites and directions: Rb 85, Co 172 and F 234. The root mean square of all the frequencies at Γ, with the three acoustic ones as zero, is 200 cm⁻¹."]}, "run_times": {"this_calculation": ["Our DFT code, PBE+U DFPT Γ-point phonons with their ground state (10 atoms, 4×4×4 k-mesh, spin-polarised): 22 s on 16 vCPUs (AMD EPYC)."]}}